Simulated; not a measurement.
{"formula": "NiTiAsO6", "space_group": "P-31c", "property": "magnetic ground state among collinear orders", "method": {"name": "r²SCAN+U (U = 2.4 eV on Ni and 1.4 eV on Ti)", "program": "dft", "known_error": "On oxides and halides with a U in our tests, it told rightly whether a magnet has a net moment or is an antiferromagnet in 158 of 184, missed measured ordered moments by 0.3 μB on average, and gave an order to 10 of 11 that really have none. Its competing phases and elements may have used any of our builds. Put on one zero, their energies agreed within 0.13 meV per atom in nine of ten, but about one magnetic run in fifty ended in another state."}, "notes": ["The moments are spins alone, and a site's is that within a sphere whose radius is about 0.4 of its atom's shortest bond.", "In our tests on oxides, the gap in r²SCAN with a U missed measured ones by 0.5 eV on average, and was about as often too wide as too narrow."], "caution": "Some of these results are doubtful; see the notes after them.", "values": {"magnetic_order": "antiferromagnetic", "kind_of_order_is_decided_in_this_method": false, "net_moment_μB_per_formula_unit": 0.0, "site_moments_μB": {"Ni": [1.77, -1.77], "O": [0.33, -0.33, 0.08, -0.08]}, "list_of_orders": [{"order": "parallel spins", "energy_meV_per_magnetic_atom": 0}, {"order": "spins opposed in half of the Ni–Ni pairs at 4.27 Å and 2/3 at 4.95 Å", "energy_meV_per_magnetic_atom": 23}, {"order": "spins opposed in all of the Ni–Ni pairs at 4.27 Å and none at 4.95 Å", "energy_meV_per_magnetic_atom": 29}, {"order": "spins opposed in all of the Ni–Ni pairs at 4.27 Å and 2/3 at 4.95 Å", "energy_meV_per_magnetic_atom": 37}, {"order": "the ground state's order (spins opposed in none of the Ni–Ni pairs at 4.27 Å and 2/3 at 4.95 Å)", "energy_meV_per_magnetic_atom": 40}]}, "structure": {"cell": {"a": 4.959, "c": 8.515}, "sites": [["Ni", "2b", 0, 0, 0], ["Ti", "2c", "1/3", "2/3", 0.25], ["As", "2d", "2/3", "1/3", 0.25], ["O", "12i", 0.0194, 0.3619, 0.6326]], "relaxed_in": "r²SCAN+U (U = 2.4 eV on Ni and 1.4 eV on Ti)", "starting_structure": "a calculated one from the Alexandria database"}, "ground_state": {"method": "r²SCAN+U", "program": "dft", "energy_above_hull_meV_per_atom": 169}, "notes_on_the_results": {"notes": ["By their coarse meshes of k-points, the list's energies can be several meV off.", "The magnetic order is undecided, since the runs disagree on how the lowest states rank. One of them has a net moment of 0.5 μB per formula unit, and the values are for another. Spins are parallel out to 4.26 Å, and opposed in 2/3 of the Ni–Ni pairs at 4.96 Å and in 2/3 at 6.54 Å. The spins form alternating (100) layers, 4.3 Å apart.", "This is the lowest state found from 13 collinear starts. The list's distances and energies, per Ni, are from rougher runs with fewer k-points, on the structure relaxed from parallel spins. With the two compared states relaxed and with the full k-points, this state lies 1.9 meV per Ni below parallel spins. The list leaves out further states, from +33 up.", "In its magnetic order, a distortion strains the crystal by up to 2.2% and shifts atoms by up to 0.07 Å, which is averaged out in the structure that is given. Before that averaging, Ni has 6 O (2 at 2.04, 2 at 2.05 and 2 at 2.15 Å).", "The electrons with a U may settle in several states, and this is the lowest that a search found in this cell."]}}